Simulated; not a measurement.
{"material": "amorphous SiO₂/largely crystalline HfO₂ with an oxide layer of 75% Be and 25% Ga", "family": "dipole layers between amorphous silica and largely crystalline hafnia", "design": {"dopant": "Ga", "codopant": "Be", "share": 75}, "added_cations_1e14_per_cm2": {"Be": 5.44, "Ga": 1.81}, "method": "Learned potentials made this structure. NEP89 quenched the two films, and PET-MAD relaxed them, and then, with every mass set to 25 u, melted the middle of the stack at 5000 K, held it at 3200 K for 4.5 ps, cooled it to 1400 K in 9 ps and then to 100 K, and relaxed it. r²SCAN at 500 eV (PAW, Γ point, dipole correction) then relaxed it for up to 12 steps, towards 0.12 eV/Å. Atoms tagged 0 stayed where the potentials put them, and those tagged 2 moved as one body. The undoped stacks' and crystalline oxides' values were calculated beforehand in the DFT code, with the same PAW files. A threshold shift is the vacuum step of a blank, which is the same stack with a layer of HfO₂, less this stack's.", "check_against_measurements": "This method missed its check: for six elements, differences between mean shifts were 0.32 V off, where 0.25 was allowed and predicting no change gives 0.44. That supports a large change's direction, and not its size. The other quantities are unchecked. No measured shift was compared for Be. No measured shift was compared for Ga.", "limits": "There is no silicon channel, gate metal or fixed charge, and the layer was put at the interface by hand. The potentials have no explicit long-range electrostatics. PET-MAD's energies favour large dipoles more than r²SCAN's do, so it probably exaggerates differences between layers. The slab's free faces can set its gap. The melt's height is fixed by an assumed volume for each oxide, which the added thickness mostly repeats.", "note": "This is one small glass. Its step scatters from glass to glass by 0.6 to 1.2 V, depending on the layer, so only the mean of many is a prediction. A state's shares are as the DFT code divides it among the atoms, and another division would give other shares.", "zero_of_the_shifts": "The blank only adds HfO₂ to HfO₂, which should shift nothing, yet its vacuum step lies 0.26 ± 0.05 V from that of the stack with no layer, for an unknown cause. So the zero of these shifts is unsure by about that much, and those from the blank were mostly more negative than the measured ones.", "threshold_shift_of_all_cells_V": {"mean": 0.144, "standard_error": 0.078, "cells": 127, "mean_from_the_stack_with_no_layer": 0.412}, "r2SCAN": {"vacuum_step_hafnia_less_silica_eV": -0.974, "slab_gap_eV": 4.4, "highest_filled_state_shares": {"Si": 0.0, "O": 0.95, "Hf": 0.04, "Ga": 0.0, "Be": 0.0}, "lowest_empty_state_shares": {"Si": 0.03, "O": 0.5, "Hf": 0.26, "Ga": 0.2, "Be": 0.02}, "threshold_shift_V": -0.859, "largest_force_left_eV_per_angstrom": 0.088, "dopants": {"Be": {"effective_coordination_number": 3.42, "oxygen_bond_angstrom": 1.602, "share_of_its_oxygens_on_Si": 0.3, "share_of_its_oxygens_on_Hf": 0.8}, "Ga": {"effective_coordination_number": 3.9, "oxygen_bond_angstrom": 1.87, "share_of_its_oxygens_on_Si": 0.38, "share_of_its_oxygens_on_Hf": 0.62}}, "Si_O_Si_bridges": 42, "oxygens_on_one_Si": 12, "O_O_bonds": 0}, "structure_from_the_learned_potentials": {"cell_angstrom": [10.5, 10.5, 28.0], "elements": "Si O O O O Si O Si O O O O O O O O Si O O O O Si Si O Si Si Si Si O O O O O O O O O Si O O O Si Si O O O Si O Si Si Si Si O O Si O O O O O O O Si Si O O Si Si O Si O O Hf O O O Hf O O Hf O Hf Hf Hf O O O Hf Hf Hf O O O O O O O O O O O Hf O Hf Hf O O O Hf Hf O Hf O Hf O O O O O Hf Hf O O O O O Hf O O O O Hf Hf O Hf O O O O O O O Hf Hf Ga Be O Be O Be Be O O Be O O O O Ga Be O", "tags": "11111001100110100000000001110111011111111100100110011011011010110000000121211111112121121212121212212222112111111121222221222111221221112222122211111111111111111", "positions_angstrom": [[1.494, 10.207, 11.72], [5.717, 2.982, 10.443], [10.366, 0.873, 14.31], [10.163, 6.92, 10.924], [4.332, 0.516, 10.444], [8.188, 0.898, 6.96], [1.486, 5.811, 5.311], [6.356, 1.37, 13.955], [0.0, 4.158, 11.23], [5.612, 6.841, 7.308], [10.018, 4.666, 8.57], [8.278, 3.302, 10.049], [2.885, 5.944, 14.638], [2.063, 1.444, 7.931], [8.722, 9.075, 10.513], [3.98, 1.221, 5.983], [5.26, 0.381, 6.553], [0.76, 6.857, 7.627], [5.217, 0.581, 8.154], [10.128, 4.132, 6.064], [8.543, 2.496, 7.287], [6.962, 6.324, 8.106], [1.515, 7.2, 6.22], [6.756, 0.891, 6.148], [4.861, 9.972, 9.262], [0.634, 5.653, 11.17], [9.701, 2.817, 10.667], [9.297, 1.871, 13.657], [9.312, 0.175, 5.986], [3.726, 2.588, 12.074], [7.161, 4.614, 12.058], [1.475, 6.02, 12.54], [3.102, 7.544, 6.434], [0.118, 9.409, 12.131], [5.914, 1.182, 12.41], [2.631, 9.211, 12.304], [6.231, 9.36, 9.875], [2.595, 2.26, 13.198], [1.578, 10.334, 10.108], [10.476, 1.804, 9.591], [6.645, 5.384, 9.475], [4.928, 1.816, 11.281], [1.259, 4.335, 6.025], [4.125, 8.691, 8.569], [1.622, 5.661, 9.889], [7.865, 5.227, 7.241], [2.407, 1.551, 6.301], [0.276, 5.554, 14.852], [1.58, 5.174, 13.93], [0.943, 5.465, 8.448], [9.067, 4.085, 7.32], [7.712, 9.156, 9.27], [9.436, 7.298, 16.588], [0.387, 9.993, 7.85], [9.552, 8.26, 11.627], [9.386, 1.995, 12.046], [1.448, 0.438, 5.605], [3.177, 1.874, 14.633], [5.131, 6.591, 16.269], [7.754, 7.709, 8.539], [1.66, 1.16, 12.424], [8.077, 10.421, 8.305], [6.923, 4.118, 10.53], [3.619, 6.019, 16.153], [0.643, 8.482, 5.668], [5.111, 9.277, 6.229], [0.287, 9.986, 6.227], [4.492, 8.036, 7.112], [2.027, 2.975, 5.567], [0.948, 0.635, 8.852], [1.867, 4.512, 7.528], [6.512, 4.079, 17.16], [8.452, 9.59, 21.15], [6.084, 6.018, 18.712], [4.571, 9.583, 22.636], [0.758, 3.741, 16.595], [10.201, 0.666, 18.433], [6.803, 0.621, 17.498], [6.344, 2.921, 14.4], [2.641, 8.326, 14.012], [8.812, 7.743, 12.933], [5.173, 7.829, 18.636], [0.617, 0.829, 22.247], [2.509, 9.622, 17.263], [7.337, 0.841, 20.867], [9.011, 4.6, 16.785], [7.542, 5.945, 14.772], [5.869, 0.836, 22.261], [5.75, 8.741, 15.507], [3.209, 6.074, 21.156], [6.935, 8.115, 17.367], [1.762, 9.576, 22.675], [8.68, 6.03, 18.914], [4.571, 6.078, 22.638], [6.099, 9.523, 19.251], [1.764, 6.074, 22.675], [9.343, 0.04, 16.721], [7.016, 6.09, 22.689], [1.766, 2.575, 22.674], [3.37, 2.816, 18.957], [4.621, 4.334, 20.673], [0.619, 7.827, 22.252], [4.617, 0.831, 20.675], [0.618, 4.327, 22.25], [2.241, 2.569, 17.307], [3.549, 4.542, 16.881], [4.574, 2.586, 22.63], [3.51, 6.165, 19.039], [7.469, 5.958, 17.06], [9.892, 7.719, 18.517], [0.762, 2.539, 18.788], [5.026, 0.656, 18.619], [2.604, 7.158, 16.868], [10.167, 4.262, 18.425], [9.864, 0.841, 20.663], [3.416, 9.669, 19.077], [9.869, 7.835, 20.668], [4.622, 7.826, 20.678], [9.822, 9.59, 22.621], [5.868, 4.336, 22.263], [8.454, 6.09, 21.156], [3.784, 1.033, 16.984], [7.339, 7.838, 20.87], [7.017, 2.588, 22.683], [7.014, 9.588, 22.68], [1.321, 0.772, 17.158], [4.903, 4.323, 18.57], [7.65, 8.692, 14.845], [2.09, 0.826, 20.859], [9.823, 6.084, 22.629], [8.783, 2.483, 18.746], [8.452, 2.591, 21.152], [3.207, 9.577, 21.158], [5.844, 2.521, 19.0], [9.482, 9.718, 15.008], [0.799, 9.153, 18.336], [9.866, 4.338, 20.667], [2.095, 7.825, 20.866], [7.339, 4.343, 20.872], [2.091, 4.326, 20.861], [1.735, 3.629, 13.564], [9.825, 2.586, 22.623], [5.87, 7.834, 22.265], [3.207, 2.578, 21.152], [7.229, 2.443, 17.753], [7.32, 9.63, 18.188], [9.164, 3.374, 14.342], [10.042, 4.226, 15.621], [8.742, 9.529, 18.99], [7.938, 7.313, 14.073], [10.478, 6.999, 15.481], [2.884, 9.829, 15.232], [0.767, 6.081, 18.551], [2.22, 6.434, 18.246], [4.582, 9.098, 17.094], [7.961, 0.91, 14.039], [4.577, 8.054, 14.112], [0.581, 8.32, 14.879], [7.433, 4.312, 13.847], [3.882, 0.705, 15.342], [5.466, 0.312, 14.881]]}, "structure_after_r2SCAN": {"cell_angstrom": [10.5, 10.5, 28.0], "elements": "Si O O O O Si O Si O O O O O O O O Si O O O O Si Si O Si Si Si Si O O O O O O O O O Si O O O Si Si O O O Si O Si Si Si Si O O Si O O O O O O O Si Si O O Si Si O Si O O Hf O O O Hf O O Hf O Hf Hf Hf O O O Hf Hf Hf O O O O O O O O O O O Hf O Hf Hf O O O Hf Hf O Hf O Hf O O O O O Hf Hf O O O O O Hf O O O O Hf Hf O Hf O O O O O O O Hf Hf Ga Be O Be O Be Be O O Be O O O O Ga Be O", "tags": "11111001100110100000000001110111011111111100100110011011011010110000000121211111112121121212121212212222112111111121222221222111221221112222122211111111111111111", "positions_angstrom": [[1.572, 10.004, 11.621], [5.636, 2.948, 10.347], [10.331, 0.599, 14.109], [10.089, 6.788, 10.774], [4.245, 0.486, 10.395], [8.188, 0.898, 6.96], [1.486, 5.811, 5.311], [6.334, 1.111, 13.772], [-0.088, 4.058, 11.189], [5.612, 6.841, 7.308], [10.018, 4.666, 8.57], [8.219, 3.228, 9.952], [2.874, 5.632, 14.425], [2.063, 1.444, 7.931], [8.699, 9.021, 10.542], [3.98, 1.221, 5.983], [5.26, 0.381, 6.553], [0.76, 6.857, 7.627], [5.217, 0.581, 8.154], [10.128, 4.132, 6.064], [8.543, 2.496, 7.287], [6.962, 6.324, 8.106], [1.515, 7.2, 6.22], [6.756, 0.891, 6.148], [4.861, 9.972, 9.262], [0.56, 5.537, 11.1], [9.628, 2.728, 10.592], [9.251, 1.603, 13.494], [9.312, 0.175, 5.986], [3.773, 2.456, 12.128], [7.121, 4.492, 11.975], [1.394, 5.894, 12.468], [3.102, 7.544, 6.434], [0.204, 9.197, 12.057], [5.992, 1.046, 12.19], [2.708, 8.945, 12.045], [6.235, 9.375, 9.874], [2.581, 2.058, 13.154], [1.571, 10.26, 10.038], [10.462, 1.788, 9.521], [6.621, 5.362, 9.445], [4.918, 1.755, 11.207], [1.259, 4.335, 6.025], [4.125, 8.691, 8.569], [1.627, 5.58, 9.89], [7.865, 5.227, 7.241], [2.407, 1.551, 6.301], [0.235, 5.264, 14.708], [1.526, 4.928, 13.785], [0.943, 5.465, 8.448], [9.067, 4.085, 7.32], [7.713, 9.156, 9.275], [9.379, 6.958, 16.34], [0.387, 9.993, 7.85], [9.576, 8.122, 11.551], [9.329, 1.796, 11.888], [1.448, 0.438, 5.605], [3.05, 1.646, 14.632], [5.07, 6.245, 16.041], [7.754, 7.709, 8.539], [1.736, 0.921, 12.366], [8.077, 10.421, 8.305], [6.869, 4.051, 10.445], [3.582, 5.64, 15.94], [0.643, 8.482, 5.668], [5.111, 9.277, 6.229], [0.287, 9.986, 6.227], [4.492, 8.036, 7.112], [2.027, 2.975, 5.567], [0.948, 0.635, 8.852], [1.867, 4.512, 7.528], [6.474, 3.645, 16.925], [8.379, 9.109, 20.864], [5.999, 5.575, 18.462], [4.498, 9.102, 22.35], [0.71, 3.328, 16.311], [10.162, 0.226, 18.166], [6.747, 0.142, 17.22], [6.305, 2.651, 14.252], [2.675, 7.973, 13.716], [8.961, 7.56, 12.916], [5.086, 7.377, 18.351], [0.545, 0.348, 21.961], [2.444, 9.167, 16.964], [7.264, 0.36, 20.581], [8.962, 4.213, 16.551], [7.509, 5.684, 14.604], [5.796, 0.355, 21.974], [5.707, 8.399, 15.258], [3.136, 5.594, 20.87], [6.867, 7.681, 17.092], [1.69, 9.096, 22.388], [8.613, 5.61, 18.656], [4.499, 5.597, 22.352], [6.048, 9.038, 18.994], [1.691, 5.593, 22.388], [9.289, -0.334, 16.457], [6.944, 5.609, 22.402], [1.694, 2.094, 22.388], [3.285, 2.394, 18.653], [4.549, 3.853, 20.386], [0.547, 7.346, 21.965], [4.545, 0.35, 20.389], [0.546, 3.846, 21.964], [2.194, 2.124, 16.984], [3.516, 4.146, 16.593], [4.502, 2.105, 22.343], [3.434, 5.681, 18.768], [7.411, 5.549, 16.855], [9.849, 7.295, 18.267], [0.695, 2.082, 18.482], [4.975, 0.155, 18.347], [2.564, 6.769, 16.67], [10.117, 3.808, 18.162], [9.792, 0.36, 20.377], [3.343, 9.176, 18.79], [9.796, 7.354, 20.381], [4.549, 7.345, 20.392], [9.749, 9.109, 22.335], [5.795, 3.856, 21.976], [8.382, 5.609, 20.87], [3.735, 0.588, 16.756], [7.267, 7.357, 20.584], [6.945, 2.107, 22.396], [6.941, 9.107, 22.393], [1.276, 0.317, 16.875], [4.84, 3.853, 18.299], [7.596, 8.44, 14.632], [2.018, 0.346, 20.573], [9.75, 5.604, 22.343], [8.71, 2.03, 18.481], [8.38, 2.11, 20.865], [3.135, 9.096, 20.871], [5.768, 2.039, 18.718], [9.488, 9.385, 14.741], [0.748, 8.72, 18.082], [9.793, 3.857, 20.38], [2.022, 7.344, 20.58], [7.266, 3.862, 20.586], [2.018, 3.845, 20.575], [1.66, 3.398, 13.378], [9.752, 2.105, 22.337], [5.798, 7.353, 21.979], [3.134, 2.097, 20.866], [7.16, 1.974, 17.488], [7.258, 9.156, 17.915], [9.118, 3.104, 14.16], [10.005, 3.893, 15.411], [8.677, 9.067, 18.704], [7.95, 7.052, 13.953], [10.478, 6.711, 15.307], [2.916, 9.478, 14.928], [0.705, 5.628, 18.279], [2.15, 5.986, 18.0], [4.543, 8.728, 16.832], [7.925, 0.641, 13.853], [4.591, 7.684, 13.822], [0.652, 8.022, 14.766], [7.393, 4.046, 13.725], [3.836, 0.366, 15.14], [5.396, 0.038, 14.606]]}, "run_times": ["melt and quench of 2 cells with the learned potential PET-MAD, 64 runs (161 atoms): 1,880 to 5,848 s each on 4 vCPUs (AMD EPYC, Intel Xeon).", "r²SCAN relaxation, 127 runs (161 atoms): 128 to 845 s each on 16 vCPUs (AMD EPYC, Intel Xeon).", "HSE06 single point, 4 runs (161 atoms): 317 to 617 s each on 16 vCPUs (AMD EPYC)."]}